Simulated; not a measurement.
{"formula": "AcCl3", "space_group": "P6_3/m", "property": "infrared spectrum", "method": {"name": "r²SCAN+rVV10, from the harmonic vibrations at Γ and the Born charges, with the response to a field in r²SCAN", "program": "dft", "known_error": "In our tests of r²SCAN on 200 measured infrared and Raman lines of 41 crystals, half of the frequencies were within 1.6% and nine in ten within 7%, soft ones worst, but no intensity was compared with a measurement."}, "notes": ["Only a few kinds of bond are examined in naming a mode's motion, so it may also stretch others.", "The lines are at their harmonic, transverse frequencies. Stability away from Γ wasn't calculated. Intensities are areas, averaged over directions and for a mole of the formula as it's written. A relative one has the largest as 100, and is null where symmetry forbids the line. Brackets give the direction of the field that is absorbed. Only the main shares of the kinetic energy are given.", "The values leave out spin–orbit coupling.", "The remaining notes are on the crystal's structure and ground state.", "The gap of a halide in r²SCAN+rVV10 is typically 25 to 35% too narrow, by our tests."], "caution": "The crystal's structure or ground state is in some doubt; see the notes after the results.", "structure": {"cell": {"a": 7.615, "c": 4.553}, "sites": [["Ac", "2c", "1/3", "2/3", 0.25], ["Cl", "6h", 0.3861, 0.0867, 0.25]], "relaxed_in": "r²SCAN+rVV10", "starting_structure": "a measured one from the Crystallography Open Database"}, "values": {"infrared_active_lines": 3, "strongest_line_cm-1": 152, "its_intensity_km_per_mol": 344, "total_intensity_km_per_mol": 674, "highest_polar_longitudinal_frequency_cm-1": 234, "lines": [{"frequency_cm-1": 66, "symmetry": "Bg", "relative_intensity": null, "raman_active": false, "kinetic_energy": "Ac 95%"}, {"frequency_cm-1": 87, "symmetry": "E2g", "relative_intensity": null, "raman_active": true, "kinetic_energy": "Ac 81%, Cl 19%"}, {"frequency_cm-1": 121, "symmetry": "Bu", "relative_intensity": null, "raman_active": false, "kinetic_energy": "Cl 100%"}, {"frequency_cm-1": 141, "symmetry": "Au (∥ c)", "relative_intensity": 75, "raman_active": false, "kinetic_energy": "Cl 68%, Ac 32%", "motion": "stretches Ac–Cl"}, {"frequency_cm-1": 152, "symmetry": "E1u (⊥ c)", "relative_intensity": 100, "raman_active": false, "kinetic_energy": "Cl 68%, Ac 32%", "motion": "stretches Ac–Cl"}, {"frequency_cm-1": 157, "symmetry": "E2g", "relative_intensity": null, "raman_active": true, "kinetic_energy": "Cl 82%, Ac 18%"}, {"frequency_cm-1": 160, "symmetry": "E2u", "relative_intensity": null, "raman_active": false, "kinetic_energy": "Cl 100%"}, {"frequency_cm-1": 169, "symmetry": "Ag", "relative_intensity": null, "raman_active": true, "kinetic_energy": "Cl 100%"}, {"frequency_cm-1": 175, "symmetry": "E1g", "relative_intensity": null, "raman_active": true, "kinetic_energy": "Cl 100%"}, {"frequency_cm-1": 186, "symmetry": "E1u (⊥ c)", "relative_intensity": 21, "raman_active": false, "kinetic_energy": "Cl 100%"}, {"frequency_cm-1": 199, "symmetry": "Ag", "relative_intensity": null, "raman_active": true, "kinetic_energy": "Cl 100%"}, {"frequency_cm-1": 199, "symmetry": "Bg", "relative_intensity": null, "raman_active": false, "kinetic_energy": "Cl 95%", "motion": "stretches Ac–Cl"}, {"frequency_cm-1": 203, "symmetry": "E2g", "relative_intensity": null, "raman_active": true, "kinetic_energy": "Cl 99%", "motion": "stretches Ac–Cl"}, {"frequency_cm-1": 247, "symmetry": "Bu", "relative_intensity": null, "raman_active": false, "kinetic_energy": "Cl 100%", "motion": "stretches Ac–Cl"}]}, "ground_state": {"method": "r²SCAN+rVV10", "program": "dft", "energy_above_hull_meV_per_atom": 0, "magnetic_order": "none"}, "notes_on_the_results": {"notes": ["By symmetry, the optical modes are 2Ag + E1g + 3E2g, seen in Raman spectra alone; Au + 2E1u, seen in infrared spectra alone; and 2Bg + 2Bu + E2u, seen in neither.", "The Born charges, as means over directions and each element's atoms, are 3.93 for Ac and −1.31 for Cl. A line's dipole needn't follow from the mean Born charges, since their principal values run from −1.76 to −0.71 for Cl.", "The remaining notes are on the crystal's structure and ground state.", "Learned potentials relaxed some other structures of this formula and put them higher, and DFT didn't calculate them, so one may still be lower."]}, "run_times": {"this_property": ["r²SCAN+rVV10 finite-difference Γ-point phonons with their ground state (8 atoms, 45 k-points): 1.9 min on 16 vCPUs (AMD EPYC).", "r²SCAN DFPT permittivity and Born charges with their ground state (8 atoms, 45 k-points, 96-point k-mesh for the field's response in a reduced basis, 640-point k-mesh for the sum of the electric susceptibility): 3.4 min on 4 vCPUs (AMD EPYC).", "Together these used 43 vCPU-minutes."]}}